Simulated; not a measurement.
{"formula": "ZrRuAs", "space_group": "Pnma", "property": "electric field gradients and quadrupole couplings", "method": {"name": "r²SCAN", "program": "dft", "known_error": "In our tests on 74 crystals, 83 quadrupole couplings of various elements lay typically 10% from the measured ones, and within 25% four times in five, though small ones can be far off."}, "notes": ["The gradients are for atoms at rest. Vzz is the tensor's principal value of largest size. A coupling is the size of eQVzz/h, for the isotope's tabulated quadrupole moment Q (Stone, IAEA, INDC(NDS)-0833, 2021)."], "caution": "Some of these results are doubtful; see the notes after them.", "structure": {"cell": {"a": 6.567, "b": 4.023, "c": 7.484}, "sites": [["Zr", "4c", 0.0217, 0.25, 0.1862], ["Ru", "4c", 0.1501, 0.25, 0.5602], ["As", "4c", 0.2706, 0.25, 0.8797]], "relaxed_in": "r²SCAN", "starting_structure": "a calculated one from the Open Quantum Materials Database"}, "values": {"sites": {"Zr": {"Vzz_1e21_V_per_m2": -5.15, "asymmetry": 0.26, "isotope": "91Zr", "quadrupole_coupling_size_MHz": 21.9, "highest_NQR_line_MHz": 6.49}, "Ru": {"Vzz_1e21_V_per_m2": 3.91, "asymmetry": 0.19, "isotope": "101Ru", "quadrupole_coupling_size_MHz": 43.5, "highest_NQR_line_MHz": 13.0}, "As": {"Vzz_1e21_V_per_m2": 1.36, "asymmetry": 0.18, "Vzz_axis": "at 55° to its shortest bond (to Ru)", "isotope": "75As", "quadrupole_coupling_size_MHz": 10.3, "highest_NQR_line_MHz": 5.15}}}, "ground_state": {"method": "r²SCAN", "program": "dft", "energy_above_hull_meV_per_atom": 0, "magnetic_order": "none"}, "notes_on_the_results": {"notes": ["By Löwdin's projections, As's p orbital along the axis of Vzz holds 1.22 electrons, and the two across it 1.23 each on average. These counts move charge from anions to cations, so they compare only between sites with like neighbours, and to about 0.03 electron. In our tests an imbalance of under 0.2 electron followed the gradient poorly.", "At Zr and Ru, a coarser mesh of k-points may change the gradient by up to a quarter, or by 0.04 × 10²¹ V/m² where it is small."]}, "run_times": {"this_property": ["r²SCAN single point with electric field gradients (12 atoms, 924 k-points): 11 s on 16 vCPUs (AMD EPYC).", "r²SCAN single point with electric field gradients (12 atoms, 450 k-points): 70 s on 4 vCPUs (Intel Xeon).", "r²SCAN single point (12 atoms, 450 k-points): 53 s on 4 vCPUs (Intel Xeon).", "Together these used 11 vCPU-minutes."]}}